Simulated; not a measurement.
{"material": "amorphous Al₆₄Si₂₄Zr₁₂ oxide", "family": "amorphous high-κ oxides", "design": {"base": "Al", "second": "Zr", "second_percent": 12, "third": "Si", "third_percent": 24, "fourth": null, "fourth_percent": 0, "nitrogen": 0}, "nominal_atomic_percent": {"Al": 23.88, "O": 62.69, "Si": 8.96, "Zr": 4.48}, "method": "One cell of this glass, which learned potentials quenched from the melt and DFT then relaxed. One cell's values scatter about the glass's. Springs kept the hot anions from pairing. So fast a quench leaves more disorder than a real glass has, and the composition may really crystallise or unmix. VASP then calculated the cells in r²SCAN+rVV10 at one k-point, without spin. A cell counts as relaxed if no force is over 0.15 eV/Å. A learned potential proposes how the ions follow a strain or a field, and directions in which it slides are pinned. That can leave one cell's modulus a fifth too high. The moduli are Voigt's averages, an upper bound. Neighbours are counted within 1.32 times the cation's usual distance to its three nearest anions, and their means are over the cations. The mean bond length averages each kind of bond's median. The formation energy is from the elements' crystals and molecules, whose runs had their own cutoff and k-meshes, with no correction. The electrons' responses are plain r²SCAN's. The spectrum is of independent electrons on a finer mesh, with the empty bands raised by HSE06's shift. Tauc's line is fitted where α is 30,000 to 200,000 per cm, and no gap is given where it ends well below the cells' lowest transitions. The index is at 633 nm, from ε∞ in a finite field, with that spectrum's dispersion.", "check_against_measurements": {"summary": "Against measurements on dense films and bulk glasses of oxides and oxynitrides, this method's mean error, and its root-mean-square error in a change, were: density 1% low and 5% (45 cases); Young's modulus 18% low and 21% (29 cases); index 1% high and 3% (34 cases); dielectric constant κ 3% low and 37% (76 cases); Tauc gap 13% low and 23% (31 cases, and 1 with no value). Over amorphous materials of all sorts, they were 1% high and 2% for 50 bond lengths, and 1% high and 13% for 53 coordination numbers. No formation energy or thermal conductivity was compared.", "properties": {"density": {"bar": "met", "least_change_taken_as_resolved": "12%"}, "Young's modulus": {"bar": "missed, with an error in a change of 21% (23% among films), against a bar of 11% and 64% for predicting no change", "least_change_taken_as_resolved": "26%"}, "refractive index": {"bar": "missed, with an error in a change of 4.1% among films, against a bar of 3.5% and 19% for predicting no change", "least_change_taken_as_resolved": "7%"}, "dielectric constant κ": {"bar": "missed, with an error in a change of 37% (45% among films), against a bar of 15% and 90% for predicting no change", "least_change_taken_as_resolved": "57%"}, "Tauc gap": {"bar": "missed, with an error in a change of 23%, against a bar of 9% and 39% for predicting no change", "least_change_taken_as_resolved": "26%"}, "mean bond length": {"bar": "missed, with an error in a change of 2.7% among films, against a bar of 2% and 22% for predicting no change", "least_change_taken_as_resolved": "4%"}, "mean coordination number": {"bar": "missed, with an error in a change of 13% (15% among films), against a bar of 10% and 69% for predicting no change", "least_change_taken_as_resolved": "17%"}}}, "atoms_in_the_cell": {"Al": 24, "O": 64, "Si": 9, "Zr": 5}, "density_g_per_cm3": 3.447, "youngs_modulus_gpa": 123.67, "mean_coordination": 4.684, "mean_bond_length_angstrom": 1.824, "formation_energy_ev_per_atom": -3.202, "bulk_modulus_gpa": 90.895, "shear_modulus_gpa": 48.565, "failures": [], "structure_from_the_learned_potential": {"cubic_cell_side_angstrom": 10.478, "positions_angstrom": {"Al": [[8.841, 0.102, 0.464], [2.648, 0.775, 5.739], [1.284, 9.798, 1.555], [5.698, 1.756, 5.18], [3.81, 5.907, 2.527], [8.302, 1.453, 3.018], [9.797, 4.694, 6.851], [6.777, 7.144, 3.175], [5.379, 4.539, 6.167], [2.998, 7.235, 6.878], [1.855, 1.189, 8.988], [4.457, 8.571, 1.91], [7.002, 9.743, 3.596], [8.434, 1.864, 6.075], [9.553, 8.688, 2.809], [0.514, 1.345, 4.238], [3.921, 9.454, 7.871], [3.985, 0.444, 2.957], [0.064, 10.343, 7.019], [3.325, 3.371, 4.036], [5.809, 0.322, 0.519], [6.067, 7.78, 6.155], [6.444, 4.09, 3.414], [9.843, 2.373, 8.841]], "O": [[5.375, 9.098, 0.446], [4.699, 1.366, 1.45], [4.408, 1.935, 3.852], [0.868, 0.912, 2.49], [8.675, 1.208, 9.487], [8.874, 0.244, 6.684], [8.606, 5.459, 5.843], [3.166, 5.643, 7.647], [9.134, 3.776, 9.847], [5.341, 9.763, 2.939], [5.393, 6.933, 2.064], [2.675, 0.191, 7.529], [4.056, 3.64, 10.433], [5.451, 3.94, 7.846], [0.772, 2.182, 10.186], [2.008, 2.223, 4.692], [7.669, 8.238, 2.114], [0.297, 3.649, 2.058], [0.974, 8.813, 3.153], [1.041, 4.47, 6.544], [0.466, 1.316, 7.937], [9.353, 2.039, 4.468], [1.519, 10.143, 10.049], [6.292, 3.472, 5.08], [6.548, 4.463, 0.096], [7.518, 5.559, 3.475], [4.76, 4.511, 3.122], [9.172, 3.049, 7.22], [2.81, 2.937, 7.913], [4.326, 1.366, 6.219], [2.399, 2.453, 1.598], [0.227, 8.947, 8.069], [3.651, 4.11, 5.698], [3.341, 7.59, 3.179], [0.88, 0.157, 5.506], [2.051, 7.691, 5.48], [10.241, 4.992, 4.057], [7.127, 8.597, 7.243], [0.749, 5.24, 10.148], [8.764, 10.141, 3.43], [7.336, 0.609, 1.385], [3.062, 9.786, 1.796], [3.077, 10.002, 4.409], [1.233, 7.762, 10.47], [0.802, 6.269, 2.016], [6.746, 1.58, 6.817], [6.156, 1.681, 9.792], [10.007, 9.438, 1.194], [9.41, 1.723, 1.409], [7.394, 2.989, 2.457], [5.755, 6.898, 9.39], [3.449, 1.321, 9.763], [8.701, 6.39, 0.087], [2.716, 8.224, 8.436], [2.389, 4.789, 3.323], [9.238, 7.396, 3.962], [5.692, 6.146, 5.866], [5.288, 10.351, 8.376], [4.42, 8.307, 6.646], [9.655, 5.749, 8.197], [6.94, 0.938, 4.267], [7.894, 9.368, 9.877], [6.621, 8.256, 4.535], [3.149, 6.057, 0.816]], "Si": [[8.945, 5.897, 4.373], [1.555, 6.292, 0.57], [0.658, 2.228, 1.375], [2.299, 8.518, 4.11], [3.631, 2.266, 0.611], [0.826, 4.907, 2.885], [9.627, 5.371, 9.721], [2.544, 4.243, 6.979], [1.336, 8.76, 9.2]], "Zr": [[5.02, 5.098, 9.505], [7.115, 7.678, 0.119], [4.752, 1.95, 8.151], [7.578, 2.791, 0.38], [7.364, 10.3, 8.049]]}}, "structure_relaxed_by_dft": {"cubic_cell_side_angstrom": 10.467, "positions_angstrom": {"Al": [[8.833, 0.1, 0.466], [2.648, 0.766, 5.729], [1.284, 9.783, 1.539], [5.692, 1.747, 5.172], [3.815, 5.894, 2.523], [8.295, 1.452, 3.018], [9.773, 4.7, 6.85], [6.763, 7.141, 3.182], [5.374, 4.539, 6.161], [3.005, 7.222, 6.875], [1.861, 1.217, 8.957], [4.446, 8.556, 1.895], [7.001, 9.731, 3.564], [8.426, 1.871, 6.074], [9.552, 8.683, 2.81], [0.511, 1.34, 4.232], [3.924, 9.45, 7.865], [3.983, 0.441, 2.948], [0.061, 10.321, 7.005], [3.324, 3.366, 4.035], [5.804, 0.315, 0.512], [6.064, 7.773, 6.149], [6.441, 4.088, 3.411], [9.834, 2.371, 8.833]], "O": [[5.367, 9.081, 0.435], [4.7, 1.36, 1.448], [4.402, 1.931, 3.845], [0.869, 0.907, 2.49], [8.663, 1.209, 9.479], [8.863, 0.247, 6.673], [8.575, 5.454, 5.841], [3.165, 5.631, 7.654], [9.128, 3.777, 9.842], [5.333, 9.745, 2.923], [5.391, 6.922, 2.059], [2.667, 0.187, 7.517], [4.048, 3.627, 10.41], [5.442, 3.942, 7.835], [0.773, 2.195, 10.164], [2.007, 2.215, 4.691], [7.652, 8.248, 2.124], [0.296, 3.651, 2.047], [0.976, 8.797, 3.146], [1.029, 4.469, 6.555], [0.455, 1.306, 7.922], [9.343, 2.041, 4.471], [1.511, 10.154, 10.038], [6.286, 3.466, 5.075], [6.533, 4.464, 0.098], [7.507, 5.557, 3.469], [4.755, 4.5, 3.123], [9.157, 3.053, 7.223], [2.792, 2.916, 7.913], [4.323, 1.354, 6.216], [2.396, 2.438, 1.598], [0.221, 8.934, 8.067], [3.646, 4.097, 5.701], [3.337, 7.573, 3.165], [0.88, 0.145, 5.492], [2.054, 7.672, 5.477], [10.228, 4.989, 4.061], [7.122, 8.566, 7.257], [0.76, 5.251, 10.12], [8.767, 10.139, 3.422], [7.328, 0.609, 1.389], [3.057, 9.772, 1.788], [3.078, 9.985, 4.399], [1.26, 7.776, 0.015], [0.802, 6.266, 2.012], [6.74, 1.58, 6.807], [6.151, 1.678, 9.783], [9.994, 9.422, 1.19], [9.403, 1.722, 1.406], [7.391, 2.988, 2.459], [5.753, 6.898, 9.374], [3.452, 1.306, 9.75], [8.705, 6.383, 0.123], [2.717, 8.222, 8.429], [2.388, 4.779, 3.322], [9.23, 7.393, 3.959], [5.66, 6.147, 5.834], [5.292, 10.349, 8.364], [4.421, 8.302, 6.644], [9.625, 5.76, 8.193], [6.929, 0.93, 4.254], [7.882, 9.36, 9.876], [6.62, 8.26, 4.537], [3.158, 6.043, 0.812]], "Si": [[8.93, 5.896, 4.373], [1.563, 6.292, 0.57], [0.653, 2.223, 1.368], [2.299, 8.5, 4.104], [3.629, 2.255, 0.607], [0.824, 4.903, 2.885], [9.616, 5.372, 9.719], [2.536, 4.231, 6.979], [1.339, 8.764, 9.196]], "Zr": [[4.999, 5.108, 9.498], [7.105, 7.668, 0.128], [4.758, 1.957, 8.145], [7.569, 2.792, 0.383], [7.364, 10.284, 8.041]]}}, "run_times": ["melt and quench on the learned potential PET-MAD-S 1.6 (with VASP's single points, to correct its pressure), 6 runs (99 to 102 atoms): 3,832 to 7,801 s each on 4 vCPUs (AMD EPYC, Intel Xeon).", "r²SCAN+rVV10 relaxation in VASP, 6 runs (99 to 102 atoms): 264 to 394 s each on 16 vCPUs (AMD EPYC, Intel Xeon).", "r²SCAN response to a field in VASP, 4 runs (99 to 102 atoms): 1,006 to 1,600 s each on 16 vCPUs (AMD EPYC, Intel Xeon).", "r²SCAN+rVV10 force constants in VASP, 4 runs (99 to 102 atoms): 396 to 691 s each on 16 vCPUs (AMD EPYC, Intel Xeon).", "r²SCAN+rVV10 elastic constants in VASP, 6 runs (99 to 102 atoms): 562 to 1,299 s each on 16 vCPUs (AMD EPYC, Intel Xeon).", "HSE06 levels in VASP, 4 runs (99 to 102 atoms): 119 to 196 s each on 16 vCPUs (AMD EPYC).", "r²SCAN optical spectrum in VASP, 4 runs (99 to 102 atoms): 531 to 594 s each on 16 vCPUs (AMD EPYC, Intel Xeon)."]}